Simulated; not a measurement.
{"formula": "Ca3ZrSi2O9", "space_group": "P2_1/c", "property": "the electronic and static permittivities, Born charges and optical vibrations at Γ", "method": {"name": "the dielectric response, starting from the crystal as relaxed in PBEsol", "program": "our DFT code", "run_in": "PBEsol", "as_run": ["Our DFT code calculated the response to a field and the vibrations at Γ by perturbation theory in PBEsol, for the relaxed crystal."], "by_quantity": ["birefringence: PBEsol, of the electrons alone, at long wavelengths; in size", "refractive index: PBEsol, of the electrons alone, at long wavelengths"], "in_general": "Perturbation theory gives the electronic permittivity and, except in most magnets, the Born charges. Where it can't take the ground state's functional, another stands in. Harmonic vibrations give the ions' part. Against measurements, r²SCAN's electronic permittivity was typically 5% off (HSE06's 2%), at worst 31% high or 66% low, and the top frequency 3%. Across 120 crystals, r²SCAN's static permittivity was typically 4% off below 20, and 21% above. Our DFT code gives the electrons' response and force constants. A repeat uses VASP. Our own scripts take slopes where runs give only forces or Berry phases, impose symmetry and sum rules, find the modes, and apply Gonze and Lee's formulas."}, "notes": ["Our DFT code calculated the response to a field and the vibrations at Γ by perturbation theory in PBEsol, for the relaxed crystal."], "structure": {"cell": {"a": 7.355, "b": 10.164, "c": 10.381, "beta": 91.12}, "sites": [["Ca", "4e", 0.1179, 0.1737, 0.0892], ["Ca", "4e", 0.3638, 0.0788, 0.3879], ["Ca", "4e", 0.3734, 0.697, 0.3997], ["Zr", "4e", 0.1226, 0.5652, 0.1146], ["Si", "4e", 0.167, 0.6234, 0.6831], ["Si", "4e", 0.4003, 0.1354, 0.8096], ["O", "4e", 0.0853, 0.0061, 0.2529], ["O", "4e", 0.0956, 0.1104, 0.5116], ["O", "4e", 0.1057, 0.7358, 0.2448], ["O", "4e", 0.1417, 0.6212, 0.5291], ["O", "4e", 0.3035, 0.5007, 0.2639], ["O", "4e", 0.3435, 0.608, 0.0156], ["O", "4e", 0.3552, 0.2336, 0.2248], ["O", "4e", 0.3789, 0.1691, 0.9604], ["O", "4e", 0.384, 0.6054, 0.7279]], "relaxed_in": "PBEsol", "starting_structure": "a measured one from the Crystallography Open Database"}, "values": {"electronic_permittivity": 3.36, "static_permittivity": 12.6, "refractive_index": 1.833, "birefringence": 0.028, "lowest_optical_vibration_at_Γ_in_cm⁻¹": 79, "highest_vibration_at_Γ_without_the_longitudinal_shift_in_cm⁻¹": 1025, "highest_vibration_at_Γ_with_the_longitudinal_shift_in_cm⁻¹": 1065}, "notes_on_the_results": {"notes": ["Electronic permittivity ε∞, with the ions held: 3.31 along b, and from 3.36 to 3.41 in the plane of a and c, with a mean of 3.36. Well below the gap and above the vibrations, the mean gives a refractive index of 1.833, and the birefringence is 0.028.", "Born charges in e, as means over directions, with their range over an element's sites: Ca +2.38 to +2.52, Zr +4.77, Si +3.11, O −2.25 to −1.87.", "Static permittivity, with the ions free and the cell held: 13.3 along b, and from 10.8 to 13.7 in the plane of a and c, with a mean of 12.6. Of the 9.23 that the ions add to the mean, 1.13 comes from the vibration at 91 cm⁻¹ (kinetic energy 40% O, 31% Ca and 19% Zr). The lowest vibration that adds 0.1 or more is at 79 cm⁻¹ (44% O, 33% Ca and 19% Zr), and adds 0.21. The polar vibrations' mean frequency, weighted by what each adds and taken over inverse squares, is 158 cm⁻¹.", "Optical vibrations at Γ, without the longitudinal shift, run from 79 to 1025 cm⁻¹, and number 177. The lowest one's kinetic energy is 44% O, 33% Ca and 19% Zr, and the highest one's 59% O and 40% Si. With the field that a long polar wave brings, the highest frequency in any direction is 1065 cm⁻¹."]}, "run_times": {"this_calculation": ["Our DFT code, PBEsol DFPT Γ-point phonons, permittivity and Born charges with their ground state (60 atoms, 12 k-points, further k-points of its own for the field's response): 4.8 min on 16 vCPUs (Intel Xeon)."]}}